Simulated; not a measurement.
{"formula": "CaIn2As2", "space_group": "R-3m", "property": "lattice thermal conductivity", "of": {"temperature_K": 300}, "method": {"name": "the phonons' Boltzmann equation with three-phonon, four-phonon and isotope scattering, and wave-like tunnelling between branches, on forces from r²SCAN+rVV10", "program": "The DFT code, phono3py 4.13 and FourPhonon 1.3, with our own scripts for the force constants", "known_error": "In our test of r²SCAN near 300 K on 44 crystals that are bonded in three dimensions, it lay typically 13% above single crystals' measured values and 50% above polycrystals', and one in ten was off by a factor of 2."}, "notes": ["The crystal is taken as perfectly ordered, and any mixing of its elements on one kind of site, as in a solid solution, would usually lower the conductivity, and greatly if their masses differ widely.", "The conductivity is a mean over directions, for the perfect lattice as it is at 0 K, whether or not that survives to this temperature.", "The force constants were fitted to the forces in 114 randomly displaced supercells, without the long-range forces of Born charges, for which the crystal's gap in r²SCAN+rVV10 is too narrow.", "The strongest bonds set the cubic forces' share, which says little of a loosely held atom.", "The carriers' medians are weighted by the heat that each mode carries, and that of the free path needn't be the product of the other two. These medians follow whichever modes still carry the heat, so more scattering can raise them.", "Branches are counted from the lowest at each wavevector.", "The phonons' mesh has 2,601 wavevectors, and a listed mode's share of the heat is that of all its equivalent wavevectors together. The modes nearest Γ also stand for the longer waves that the mesh misses, so their shares, and those of the lowest frequencies, depend on the mesh.", "Tunnelling between branches is in the conductivity, and is left out of the shares of the heat and of the medians.", "Wavevectors q are in the reciprocal axes of the conventional cell."], "caution": "Some of these results are doubtful; see the notes after them.", "values": {"conductivity_W_per_m_K": 5.5, "conductivity_by_axis_W_per_m_K": {"a": 5.7, "b": 5.7, "c": 5.2}, "isotopically_pure_conductivity_W_per_m_K": 5.6, "conductivity_in_100_nm_grains_W_per_m_K": 3.5, "conductivity_by_axis_within_one_100_nm_grain_W_per_m_K": {"a": 3.7, "b": 3.7, "c": 3.1}, "frequency_below_which_heat_is_carried_in_100_nm_grains_cm-1": {"50%": 57, "90%": 157}, "percent_of_heat_by_the_lowest_three_branches_in_100_nm_grains": 63, "lattice_thermal_diffusivity_mm2_per_s": 3.7, "isochoric_heat_capacity_MJ_per_m3_K": 1.5, "heat_carriers": {"median_free_path_nm": 42, "median_speed_km_per_s": 1.9, "median_lifetime_ps": 21, "percent_of_heat_capacity_that_carries_half_the_heat": 1.8}, "frequency_below_which_heat_is_carried_cm-1": {"50%": 46, "90%": 116}, "percent_of_heat_by_frequency_cm-1": {"0 to 20": 14, "20 to 40": 28, "40 to 60": 27, "60 to 80": 13, "80 to 100": 6, "100 to 120": 2, "120 to 140": 2, "140 to 160": 2, "160 to 180": 3, "over 180": 3}, "percent_of_heat_by_branch": {"1": 33, "2": 23, "3": 19, "4": 5, "5": 9, "6": 2, "7 to 15": 9}, "modes_that_carry_the_most_heat": [{"branch": 3, "at": "q = (1/17, 0, 0)", "equivalent_wavevectors": 6, "frequency_cm-1": 25, "speed_km_per_s": 4.5, "lifetime_ps": 56, "percent_of_heat": 3.0}, {"branch": 3, "at": "q = (0, 1/17, 1/3)", "equivalent_wavevectors": 6, "frequency_cm-1": 28, "speed_km_per_s": 3.9, "lifetime_ps": 88, "percent_of_heat": 2.9}, {"branch": 2, "at": "q = (1/17, 0, 1/3)", "equivalent_wavevectors": 6, "frequency_cm-1": 16, "speed_km_per_s": 2.4, "lifetime_ps": 180, "percent_of_heat": 2.3}, {"branch": 1, "at": "q = (1/17, 0, 1/3)", "equivalent_wavevectors": 6, "frequency_cm-1": 15, "speed_km_per_s": 2.1, "lifetime_ps": 220, "percent_of_heat": 2.2}, {"branch": 1, "at": "q = (1/17, 0, 0)", "equivalent_wavevectors": 6, "frequency_cm-1": 12, "speed_km_per_s": 2.4, "lifetime_ps": 130, "percent_of_heat": 1.9}, {"branch": 3, "at": "q = (0, 0, 1/3)", "equivalent_wavevectors": 2, "frequency_cm-1": 18, "speed_km_per_s": 4.2, "lifetime_ps": 130, "percent_of_heat": 1.6}, {"branch": 2, "at": "q = (1/17, 0, 0)", "equivalent_wavevectors": 6, "frequency_cm-1": 15, "speed_km_per_s": 2.8, "lifetime_ps": 79, "percent_of_heat": 1.6}, {"branch": 1, "at": "q = (0, 1/17, 2/3)", "equivalent_wavevectors": 6, "frequency_cm-1": 23, "speed_km_per_s": 2.3, "lifetime_ps": 140, "percent_of_heat": 1.3}], "heat_capacity_weighted_anharmonic_linewidth_percent_of_frequency": 1.4, "cubic_forces_at_classical_thermal_displacements_percent_of_harmonic": 21, "four_phonon_percent_of_heat_carrying_phonons_scattering": 7, "tunnelling_percent_of_conductivity": 2}, "structure": {"cell": {"a": 4.161, "c": 26.511}, "sites": [["Ca", "3a", 0, 0, 0], ["In", "6c", 0, 0, 0.4476], ["As", "6c", 0, 0, 0.265]], "relaxed_in": "r²SCAN+rVV10", "starting_structure": "a calculated one from the Alexandria database"}, "ground_state": {"method": "r²SCAN+rVV10", "program": "dft", "energy_above_hull_meV_per_atom": 0, "magnetic_order": "none"}, "notes_on_the_results": {"notes": ["The conductivity would be 8% higher without four-phonon scattering, and 1% lower in the relaxation-time approximation.", "Our own correction for the longest sound waves, which phono3py's mesh samples poorly, gives 8% of the conductivity.", "The grains' walls are taken to scatter every phonon. The conductivity in grains includes 0.12 W/(m K) of tunnelling, which was calculated again with the walls' scattering added to the modes' widths. The values by axis within one grain include tunnelling.", "By the fitted force constants, the lowest optical mode at Γ is 58 cm⁻¹, moving the atoms mostly perpendicular to c, with 74% of its kinetic energy on In and 26% on As; and the lowest mode of the waves that double the cell, at q = (0, 0, 3/2), is 34 cm⁻¹, moving the atoms mostly perpendicular to c, with 57% of its kinetic energy on In, 33% on As and 10% on Ca. Under 40 cm⁻¹ the fit can be off by tens of cm⁻¹, and can hide a weak instability. A mode can be low because its atoms are heavy, so these shares needn't show which atom is held most loosely.", "A separate calculation of its harmonic spectrum, by frozen waves, found no imaginary mode at its own wavevectors.", "The remaining notes are on the crystal's structure and ground state.", "In r²SCAN+rVV10, a gap as narrow as this crystal's is often half the real one, or less."]}, "run_times": {"this_property": ["Drawing of randomly displaced supercells: 1 s on 4 vCPUs (AMD EPYC).", "r²SCAN+rVV10 single point, 118 runs: from 8 s (20 atoms, 36 k-points) to 39 s (30 atoms, 72 k-points) on 16 vCPUs (AMD EPYC), summing to 33 min.", "phono3py and FourPhonon, phonon Boltzmann transport with three-phonon scattering and randomly sampled four-phonon processes, after a fit of force constants to given forces (5 atoms, 2,601 three-phonon q-points): 2.6 min on 16 vCPUs (AMD EPYC).", "Together these used 9.6 vCPU-hours."]}}